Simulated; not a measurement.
{"formula": "CoC2N4H2", "space_group": "Pnnm", "property": "electric field gradients and quadrupole couplings", "method": {"name": "r²SCAN", "program": "dft", "known_error": "In our tests on 74 crystals, none a known magnet or with a U, 83 quadrupole couplings lay typically 10% from the measured ones, but small ones can be far off, and in four salts with nearly degenerate d orbitals Fe's Mössbauer splittings were mostly 1.6 to 3 times too large."}, "notes": ["The gradients are for atoms at rest. Vzz is the tensor's principal value of largest size. A coupling is the size of eQVzz/h, for the isotope's tabulated quadrupole moment Q (Stone, IAEA, INDC(NDS)-0833, 2021). A site's number counts its element's sites in the structure's order.", "The gradients are those of the magnetic state, whose order, uneven filling of the orbitals or slight distortion can give a site a gradient or an asymmetry that the structure's symmetry forbids. Where it makes a site's atoms differ, the largest is given. An NQR line leaves out the hyperfine field of that order, which would split it.", "Our tests had no ²H, and no ¹⁴N in a molecule. Where water or a CH₃, NH₃ or NH₄ group turns, a measured coupling is an average, and can be far smaller.", "The remaining notes are on the crystal's structure and ground state.", "r²SCAN can choose the wrong magnetic order, or give one to a crystal that really has none."], "caution": "The crystal's structure or ground state is in some doubt; see the notes after the results.", "structure": {"cell": {"a": 6.581, "b": 8.629, "c": 3.261}, "sites": [["Co", "2a", 0, 0, 0], ["C", "4g", 0.1692, 0.3457, 0], ["N", "4g", 0.0766, 0.2299, 0], ["N", "4g", 0.2823, 0.469, 0], ["H", "4g", 0.1994, 0.5688, 0]], "relaxed_in": "r²SCAN", "starting_structure": "a calculated one from the Materials Project"}, "values": {"sites": {"Co": {"Vzz_1e21_V_per_m2": -14.4, "asymmetry": 0.59, "Vzz_axis": "along b", "isotope": "59Co", "quadrupole_coupling_size_MHz": 146, "highest_NQR_line_MHz": 30.2}, "C": {"Vzz_1e21_V_per_m2": -3.28, "asymmetry": 0.25}, "N1": {"Vzz_1e21_V_per_m2": 3.1, "asymmetry": 0.47, "isotope": "14N", "quadrupole_coupling_size_MHz": 1.53, "highest_NQR_line_MHz": 1.33}, "N2": {"Vzz_1e21_V_per_m2": 5.92, "asymmetry": 0.8, "isotope": "14N", "quadrupole_coupling_size_MHz": 2.93, "highest_NQR_line_MHz": 2.78}, "H": {"Vzz_1e21_V_per_m2": 3.51, "asymmetry": 0.09, "isotope": "2H", "quadrupole_coupling_size_MHz": 0.243, "highest_NQR_line_MHz": 0.188}}}, "ground_state": {"method": "r²SCAN", "program": "dft", "energy_above_hull_meV_per_atom": 173, "magnetic_order": "ferromagnetic"}, "notes_on_the_results": {"notes": ["By Löwdin's projections, Co's d orbitals hold 7.28 electrons, and dxy + dx²−y² − (dxz + dyz)/2 − dz² is −0.44, with z along the axis of Vzz. These counts move charge from anions to cations, so they compare only between sites with like neighbours, and to about 0.03 electron. A positive imbalance makes Vzz more positive, but uneven p orbitals, which aren't counted, often outweigh it.", "The remaining notes are on the crystal's structure and ground state.", "Without a U, the gap in r²SCAN of a compound with moments on an open d shell can be several times too narrow."]}, "run_times": {"this_property": ["r²SCAN single point with electric field gradients (18 atoms, 384 k-points, spin-polarised): 27 s on 16 vCPUs (AMD EPYC).", "r²SCAN single point (18 atoms, 384 k-points, spin-polarised): 27 s on 16 vCPUs (AMD EPYC).", "Together these used 14 vCPU-minutes."]}}